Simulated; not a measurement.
{"formula": "Na4AgPu3S8", "space_group": "R-3m", "property": "relaxed structure and formation energy", "method": {"name": "r²SCAN", "program": "dft", "known_error": "On compounds of Pa to Cm in our tests, with or without rVV10, it missed over 50 measured formation enthalpies by 0.07 to 0.08 eV per atom and 147 volumes by 2.2% on average. Its competing phases and elements may have used any of our builds. Put on one zero, their energies agreed within 0.13 meV per atom in nine of ten, but about one magnetic run in fifty ended in another state."}, "notes": ["A learned potential took the relaxation's first steps, and DFT finished it. No distortion of lower symmetry was looked for, except any that an order of spins or orbitals brings, so the crystal may be unstable against one.", "The values with spin–orbit coupling rest on a further run, with no atom moved and the spins started along c. All the others leave it out. With Pa to Cm we haven't tested the coupling's effect on the formation energy against measurement, and it can differ much between functionals and between programs.", "The hull is built from a list of measured and predicted phases of these elements, in the same method. Most of those were relaxed by a learned potential and then loosely by DFT, which in a few left the potential's cell as it was.", "In our tests the cohesive energies of 22 transition metals missed by 0.4 eV per atom on average, and a compound carries its elements' errors in proportion.", "In our tests the cohesive energies of Th to Cm missed by up to 1 eV per atom.", "The density takes Pu's mass number as 244.", "A label such as Na1 counts that element's sites, in the structure's order.", "The formation energy is relative to bcc Na, fcc Ag, distorted δ-Pu (not its usual form, antiferromagnetic in r²SCAN, unlike the real metal) and orthorhombic S₈.", "Our list of phases has no other structure of this formula, so none was compared.", "A partly filled 5f shell has several states in r²SCAN, and a calculation can end in one that is up to 0.1 eV per atom above the lowest, with another gap and another ranking of the magnetic orders.", "The moments on plutonium are the spins alone, without the orbital moment, which opposes the spin and is usually as large or larger. The real moments on plutonium, and their order, may be quite different, or they may vanish. With five 5f electrons plutonium's real moment is about 1 μB at most, and with six it is zero, so a larger spin here doesn't mean a larger real moment.", "Plutonium has no stable isotope, so this crystal is radioactive.", "r²SCAN can give a metal moments that are too large, or that the real one lacks, and can choose the wrong order."], "caution": "Some of these results are doubtful; see the notes after them.", "values": {"formation_energy_eV_per_atom": -1.603, "energy_above_hull_meV_per_atom": 21, "cohesive_energy_eV_per_atom": 4.14, "band_gap_eV": 0.0, "states_at_fermi_level_per_eV_per_atom": 0.49, "unenhanced_sommerfeld_coefficient_mJ_per_K2_per_mol_of_atoms": 1.16, "density_g_per_cm3": 5.41, "volume_Å3_per_atom": 22.79, "magnetic_order": "ferromagnetic", "kind_of_order_is_decided_in_this_method": false, "net_moment_μB_per_formula_unit": 13.0, "formation_energy_with_spin_orbit_eV_per_atom": -1.611, "band_gap_with_spin_orbit_eV": 0.0, "states_at_fermi_level_with_spin_orbit_per_eV_per_atom": 0.54, "dimensions_of_bonding": 3, "is_polar": false, "nearest_neighbours_Å": {"Pu–S": 2.72, "Ag–S": 2.81, "Na–S": 2.87}, "neighbours": {"Na1": "6 S at 2.87 Å [NaS₆ octahedron, angles 85 to 95°]", "Na2": "6 S (2 at 2.90 and 4 at 2.95 Å) [NaS₆ octahedron, angles 86 to 94°]", "Ag": "6 S at 2.81 Å [AgS₆ octahedron, angles 86 to 94°]", "Pu": "6 S (4 at 2.72 and 2 at 2.77 Å) [PuS₆ octahedron, angles 87 to 93°]", "S1": "3 Pu at 2.77 Å and 3 Na at 2.90 Å", "S2": "2 Pu at 2.72 Å, 1 Ag at 2.81 Å and 3 Na (1 at 2.87 and 2 at 2.95 Å)"}, "shortest_distances_of_other_pairs_Å": {"Na–Na": 4.0, "Ag–Pu": 4.0, "Pu–Pu": 4.0}, "lowest_mixture_of_other_formulas": [{"formula": "Na2PuS3", "space_group": "C2/m", "share_of_atoms": 0.719, "formation_energy_eV_per_atom": -1.695, "structure_is_by_analogy": true}, {"formula": "NaPu5S8", "space_group": "I-4", "share_of_atoms": 0.146, "formation_energy_eV_per_atom": -2.113, "structure_is_by_analogy": true}, {"formula": "Ag2S", "space_group": "Cmcm", "share_of_atoms": 0.094, "formation_energy_eV_per_atom": -0.125, "structure_is_from": "the Materials Project"}, {"formula": "Pu3S5", "space_group": "Pnma", "share_of_atoms": 0.042, "formation_energy_eV_per_atom": -2.052, "structure_is_by_analogy": true}], "energy_above_that_mixture_meV_per_atom": 21}, "structure": {"cell": {"a": 7.993, "c": 19.771}, "sites": [["Na", "3a", 0, 0, 0], ["Na", "9e", 0.5, 0, 0], ["Ag", "3b", 0, 0, 0.5], ["Pu", "9d", 0.5, 0, 0.5], ["S", "6c", 0, 0, 0.2446], ["S", "18h", 0.1614, 0.8386, 0.0909]], "relaxed_in": "r²SCAN", "before_relaxation": {"source": "a calculated one from the Alexandria database", "space_group": "R-3m", "cell": {"a": 7.966, "c": 19.85}, "sites": [["Na", "3a", 0, 0, 0], ["Na", "9e", 0.5, 0, 0], ["Ag", "3b", 0, 0, 0.5], ["Pu", "9d", 0.5, 0, 0.5], ["S", "6c", 0, 0, 0.2424], ["S", "18h", 0.1609, 0.8391, 0.0918]]}}, "notes_on_the_results": {"notes": ["The states at the Fermi level are averaged over about 0.1 eV. Its bands overlap so little that this average may be what gives it most of them, so they and the Sommerfeld coefficient are only rough.", "Through its 6 S, Na1 shares edges with 6 Na and 6 Pu, and corners with 6 Ag. Through its 6 S, Na2 shares edges with 6 Na, 2 Ag and 4 Pu, and corners with 6 Pu. Through its 6 S, Ag shares edges with 6 Na and 6 Pu, and corners with 6 Na. Through its 6 S, Pu shares edges with 6 Na, 2 Ag and 4 Pu, and corners with 6 Na.", "The magnetic order is undecided, since an order that lay near or below parallel spins in rougher runs has no final run on this structure.", "A distortion to a lower symmetry strains the crystal by up to 0.4% and shifts atoms by up to 0.05 Å, which is averaged out in the structure that is given.", "Any gap is under 0.05 eV, as the valence and conduction bands touch or nearly do. r²SCAN puts the filled 5f levels of plutonium too high and the empty ones too low, which can close a gap, and then makes its magnetic order unreliable."]}, "run_times": {"relaxation_and_ground_state": ["The learned potential PET-OMat, first guess at the structure, which DFT may not use (16 atoms): 8 s on 4 vCPUs (AMD EPYC).", "r²SCAN single point, 2 runs (16 atoms, spin-polarised): 46 s (3×3×3 k-mesh) and 1.8 min (98 k-points, light settings) on 4 vCPUs (Intel Xeon).", "r²SCAN single point, 12 runs (spin-polarised): from 16 s (16 atoms, 108 k-points, light settings) to 31 min (32 atoms, 54 k-points, light settings) on 16 vCPUs (Intel Xeon), summing to 85 min.", "r²SCAN single point, 2 runs (spin-polarised): 11 min (16 atoms, 576 k-points) and 69 min (32 atoms, 294 k-points) on 32 vCPUs (Intel Xeon).", "r²SCAN relaxation, 5 runs (spin-polarised): from 65 s (16 atoms, 5×5×5 k-mesh, 2 steps) to 5.5 h (32 atoms, 294 k-points, 9 steps) on 16 vCPUs (Intel Xeon), summing to 6.2 h.", "r²SCAN single point, with its SCF unconverged, 2 runs (32 atoms, 294 k-points, spin-polarised): 60 min to 3.7 h each on 16 vCPUs (Intel Xeon).", "r²SCAN relaxation, with its SCF unconverged, 3 runs (32 atoms, spin-polarised): from 45 min to 71 min (both of those: 60 k-points) on 16 vCPUs (Intel Xeon), summing to 3.0 h.", "r²SCAN relaxation, with its SCF unconverged (32 atoms, 60 k-points, spin-polarised, 2 steps): 2.7 h on 32 vCPUs (Intel Xeon).", "r²SCAN relaxation, out of memory (32 atoms, 294 k-points, spin-polarised): 6 s on 32 vCPUs (Intel Xeon).", "r²SCAN single point, out of memory (32 atoms, 294 k-points, spin-polarised): 6 s on 32 vCPUs (Intel Xeon).", "r²SCAN single point, unfinished (32 atoms, 294 k-points, spin-polarised): 5.0 h on 16 vCPUs (Intel Xeon).", "r²SCAN single point with band energies, 3 runs (16 atoms, 576 k-points, spin-polarised): from 18 min (bands at 27 k-points) to 25 min (bands at 185 k-points) on 16 vCPUs (Intel Xeon), summing to 61 min.", "r²SCAN single point with density of states (16 atoms, 60 k-points, 480-point k-mesh for the density of states, spin-polarised): 3.4 min on 16 vCPUs (Intel Xeon).", "r²SCAN+SOC single point with density of states (16 atoms, 60 k-points, 480-point k-mesh for the density of states): 74 min on 16 vCPUs (Intel Xeon).", "Together these used 492 vCPU-hours."]}}